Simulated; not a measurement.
{"formula": "KEuPdO3", "space_group": "C2/m", "property": "phonon spectrum", "method": {"name": "harmonic phonons by finite displacements in r²SCAN", "program": "The DFT code for the forces and phonopy 4.13 for the interpolation, with our own scripts for the force constants and sums", "known_error": "In our tests of r²SCAN on magnetic insulators, mostly with a U, the highest optical frequency at Γ, without any longitudinal shift, was typically 1% from the measured one and at worst 35% (17 crystals), and the entropy, which lacks the spins' part, up to 22% too low (4)."}, "notes": ["The force constants are from frozen waves at 6 distinct wavevectors, on a superlattice that is at least 7 Å across.", "On a superlattice under 10 Å across the displacements may be off by 5% or more, since it has few of the long waves on which they rest.", "The sums over the modes are given whether or not the crystal survives to each temperature, and leave out anharmonicity, thermal expansion and the spins' part.", "An instability between the calculated wavevectors could be missed, as could a weak one to a uniform strain.", "The Debye temperature is that of a Debye spectrum with the same mean frequency, and can lie far from the usual one, which rests on the sound waves.", "The dispersion's lines are in the reciprocal axes of the conventional cell, and run from Γ up to the wave that doubles the primitive cell. A point with * is interpolated, which is least sure for the lowest branches, and can make a real mode imaginary. On a superlattice under 10 Å across, a low mode with * can be off by half or more, as one was in our test of HfVGe. Without the LO–TO splitting, its longitudinal modes may be too low at ζ = 0, and any interpolated point is less sure.", "Wavevectors q are in the reciprocal axes of the conventional cell.", "The remaining notes are on the crystal's structure and ground state.", "r²SCAN puts Eu's filled 4f levels too high, which narrows the gap of a compound of divalent Eu or closes it, and its volume can be 5% too small. It also binds trivalent Eu too weakly, by about 0.6 eV for each Eu atom beyond its usual error, in our test against measurement.", "Beside the open 4f shell of trivalent Ce, Eu or Yb, the gap in r²SCAN usually opens at the 4f levels, and was 4 to 8 times too narrow in our tests on five oxides.", "r²SCAN can choose the wrong magnetic order, or give one to a crystal that really has none."], "caution": "Some of these results are doubtful; see the notes after them.", "structure": {"cell": {"a": 13.132, "b": 3.923, "c": 7.329, "beta": 104.64}, "sites": [["K", "4i", 0.1433, 0, 0.0639], ["Eu", "4i", 0.1509, 0, 0.577], ["Pd", "4i", 0.494, 0, 0.7229], ["O", "4i", 0.0057, 0, 0.3073], ["O", "4i", 0.3323, 0, 0.6321], ["O", "4i", 0.3477, 0, 0.2223]], "relaxed_in": "r²SCAN", "starting_structure": "a measured one from the Crystallography Open Database"}, "values": {"has_imaginary_modes": false, "highest_frequency_cm-1": 724, "optical_frequencies_at_gamma_cm-1": [91, 92, 98, 100, 105, 114, 128, 131, 134, 134, 149, 173, 175, 179, 184, 218, 248, 263, 264, 270, 273, 296, 308, 313, 329, 329, 352, 481, 499, 516, 529, 664, 670], "frequencies_at_zone_boundary_cm-1": {"q = (0, 0, 1/2)": [35, 38, 62, 73, 84, 103, 104, 104, 118, 122, 131, 137, 144, 144, 171, 173, 180, 181, 236, 255, 262, 265, 271, 274, 301, 315, 316, 321, 327, 341, 489, 489, 523, 525, 664, 670], "q = (1/2, 1/2, 0)": [50, 88, 94, 109, 115, 124, 128, 128, 136, 145, 149, 152, 153, 164, 179, 181, 184, 197, 206, 213, 250, 268, 269, 277, 313, 316, 323, 353, 378, 387, 498, 502, 513, 515, 718, 724], "q = (1, 0, 0)": [54, 61, 71, 80, 96, 100, 100, 106, 119, 125, 137, 138, 144, 147, 149, 159, 175, 176, 212, 246, 253, 270, 272, 275, 304, 317, 320, 320, 322, 352, 504, 506, 513, 540, 664, 671], "q = (1/2, 1/2, 1/2)": [62, 94, 95, 111, 116, 123, 129, 133, 134, 144, 147, 147, 152, 164, 177, 179, 187, 194, 212, 216, 248, 264, 280, 282, 308, 311, 329, 354, 372, 385, 501, 503, 511, 513, 718, 723], "q = (1, 0, 1/2)": [66, 71, 72, 80, 89, 96, 102, 114, 123, 131, 137, 140, 142, 146, 156, 158, 167, 172, 241, 248, 257, 267, 273, 276, 301, 308, 320, 320, 322, 343, 503, 507, 524, 528, 664, 670]}, "dispersion_cm-1": {"(ζ, 0, 0)": {"ζ = 0": [0, 0, 0, 91, 92, 98, 100, 105, 114, 128, 131, 134, 134, 149, 173, 175, 179, 184, 218, 248, 263, 264, 270, 273, 296, 308, 313, 329, 329, 351, 481, 499, 516, 529, 664, 670], "ζ = 1/2*": [28, 41, 72, 82, 92, 97, 102, 107, 110, 118, 132, 136, 138, 151, 166, 173, 174, 183, 213, 251, 253, 269, 271, 275, 300, 308, 316, 325, 327, 354, 492, 500, 516, 536, 664, 670], "ζ = 1": [54, 61, 71, 80, 96, 100, 100, 106, 119, 125, 137, 138, 144, 147, 149, 159, 175, 176, 212, 246, 253, 270, 272, 275, 304, 317, 320, 320, 322, 352, 504, 506, 513, 540, 664, 671]}, "(0, ζ, 0)": {"ζ = 0": [0, 0, 0, 91, 92, 98, 100, 105, 114, 128, 131, 134, 134, 149, 173, 175, 179, 184, 218, 248, 263, 264, 270, 273, 296, 308, 313, 329, 329, 351, 481, 499, 516, 529, 664, 670], "ζ = 1/2*": [51, 88, 94, 105, 123, 126, 127, 132, 138, 140, 145, 150, 152, 166, 172, 178, 186, 199, 212, 213, 252, 253, 275, 283, 309, 316, 326, 353, 376, 388, 498, 501, 513, 515, 718, 724], "ζ = 1": [54, 61, 71, 80, 96, 100, 100, 106, 119, 125, 137, 138, 144, 147, 149, 159, 175, 176, 212, 246, 253, 270, 272, 275, 304, 317, 320, 320, 322, 352, 504, 506, 513, 540, 664, 671]}, "(0, 0, ζ)": {"ζ = 0": [0, 0, 0, 91, 92, 98, 100, 105, 114, 128, 131, 134, 134, 149, 173, 175, 179, 184, 218, 248, 263, 264, 270, 273, 296, 308, 313, 329, 329, 351, 481, 499, 516, 529, 664, 670], "ζ = 1/4*": [23, 25, 41, 82, 92, 99, 100, 107, 118, 123, 133, 135, 139, 147, 172, 173, 179, 185, 226, 252, 263, 265, 269, 277, 299, 307, 314, 327, 328, 347, 483, 495, 519, 528, 664, 670], "ζ = 1/2": [35, 38, 62, 73, 84, 103, 104, 104, 118, 122, 131, 137, 144, 144, 171, 173, 180, 181, 236, 255, 262, 265, 271, 274, 301, 315, 316, 321, 327, 341, 489, 489, 523, 525, 664, 670]}}, "density_of_states": {"bin_width_cm-1": 40, "percent_of_modes": [1, 4, 14, 19, 12, 7, 8, 9, 8, 2, 0, 0, 9, 2, 0, 0, 2, 3, 0]}, "mean_frequency_cm-1": 258, "mean_frequency_by_element_cm-1": {"K": 138, "Eu": 126, "Pd": 196, "O": 362}, "debye_temperature_of_the_mean_frequency_K": 494, "widest_gap_cm-1": 124, "branch_groups": [{"branches": 30, "range_cm-1": [0, 388], "kinetic_energy_percent": {"O": 41, "Eu": 20, "K": 20, "Pd": 19}}, {"branches": 4, "range_cm-1": [481, 540], "kinetic_energy_percent": {"O": 92}}, {"branches": 2, "range_cm-1": [664, 724], "kinetic_energy_percent": {"O": 93}}], "zero_point_energy_meV_per_atom": 47.9, "vibrational_free_energy_meV_per_atom": {"50 K": 48, "100 K": 45, "200 K": 31, "298 K": 8, "600 K": -102, "1000 K": -306}, "vibrational_entropy_J_per_K_mol_atoms": {"50 K": 2.2, "100 K": 7.8, "200 K": 18.5, "298 K": 26.5, "600 K": 42.5, "1000 K": 54.9}, "isochoric_heat_capacity_J_per_K_mol_atoms": {"50 K": 4.9, "100 K": 11.8, "200 K": 18.6, "298 K": 21.4, "600 K": 23.9, "1000 K": 24.5}, "isochoric_specific_heat_at_298_K_J_per_g_K": 0.371, "mean_on_site_force_constant_N_per_m": {"K": 46, "Eu": 174, "Pd": 340, "O": 147}, "rms_displacement_along_one_axis_at_298_K_Å": {"K": 0.111, "Eu": 0.076, "Pd": 0.069, "O": 0.097}, "rms_displacement_along_one_axis_at_0_K_Å": {"K": 0.058, "Eu": 0.033, "Pd": 0.033, "O": 0.061}, "rms_displacement_by_axis_at_298_K_Å": {"K": {"a": 0.102, "b": 0.125, "c": 0.106}, "Eu": {"a": 0.064, "b": 0.072, "c": 0.091}, "Pd": {"a": 0.064, "b": 0.057, "c": 0.084}, "O": {"a": 0.089, "b": 0.086, "c": 0.114}}}, "ground_state": {"method": "r²SCAN", "program": "dft", "energy_above_hull_meV_per_atom": 0, "magnetic_order": "ferromagnetic", "kind_of_order_is_decided_in_this_method": false}, "notes_on_the_results": {"notes": ["With so small a gap the electrons are smeared by 0.15 eV, as a metal's are, which can put some of them across it.", "The band gap in r²SCAN is too small for Born charges, so the LO–TO splitting is left out near Γ, and the top of each band of modes may be too low. So may the highest frequency, and any gap between the bands may be too wide or not be real.", "The zone's boundary is listed only where a wave doubles the cell. The softest mode there has 56% of its kinetic energy on Eu, 30% on Pd and 13% on O, and moves the atoms mostly along b. Eu moves furthest.", "The forces are those of its calculated ferromagnetic order at 0 K.", "The remaining notes are on the crystal's structure and ground state.", "Its Eu has a moment of about 6 μB, which marks it as trivalent, or nearly so. The real trivalent ion has no moment in its ground state, since its orbital moment, which is left out here, cancels its spin. r²SCAN also puts its one empty majority-spin 4f level at or just above the Fermi level, which closes any real gap or makes it far too narrow.", "The magnetic order is undecided, since the lowest states are too close to rank with confidence."]}, "run_times": {"this_property": ["r²SCAN single point, 97 runs (spin-polarised): from 43 s (12 atoms, 384 k-points) to 3.3 min (24 atoms, 192 k-points) on 16 vCPUs (AMD EPYC), summing to 2.9 h.", "phonopy, phonon spectrum and thermal properties from given force constants (12 atoms): 3 s on 4 vCPUs (Intel Xeon).", "phonopy, phonon density of states from given force constants (12 atoms): 2 s on 4 vCPUs (Intel Xeon).", "phonopy, phonon dispersion from given force constants (12 atoms): 1 s on 4 vCPUs (Intel Xeon).", "Together these used 46 vCPU-hours."]}}